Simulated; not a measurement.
{"formula": "ZrAl2", "space_group": "P6_3/mmc", "property": "relaxed structure and ground state", "method": {"name": "vdW-DF-cx", "program": "VASP 6.6.1", "in_general": "The crystal is relaxed with density functional theory in VASP, a plane-wave PAW code, using vdW-DF-cx, a nonlocal van der Waals functional, with spin. DFT starts from a learned potential's guess (PET-MAD or PET-OMat) where that lies near the starting structure, and from the starting structure too where the guess goes far. A few collinear magnetic orders are tried wherever a moment survives, and the relaxation keeps the starting symmetry unless such an order lowers it. All this is at 0 K, for perfectly ordered crystals, without zero-point energy, spin–orbit coupling or a Hubbard U. VASP gives the energies, forces and stresses, and our own optimiser moves the atoms and the cell, with the stress corrected for the finite cutoff."}, "structure": {"cell": {"a": 5.268, "c": 8.718}, "sites": [["Zr", "4f", "1/3", "2/3", 0.0648], ["Al", "2a", 0, 0, 0], ["Al", "6h", 0.8291, 0.6582, 0.25]], "relaxed_in": "vdW-DF-cx", "starting_structure": "a calculated one from the Materials Project", "before_relaxation": {"space_group": "P6_3/mmc", "cell": {"a": 5.276, "c": 8.739}, "sites": [["Zr", "4f", "1/3", "2/3", 0.0651], ["Al", "2a", 0, 0, 0], ["Al", "6h", 0.8293, 0.6586, 0.25]]}}, "values": {"volume_Å3_per_atom": 17.46, "density_g_per_cm3": 4.6, "formation_energy_eV_per_atom": -0.547, "band_gap_eV": 0.0, "magnetic_order": "none"}, "notes_on_the_results": {"notes": ["Relaxed ZrAl₂: space group P6_3/mmc, 12 atoms in the primitive cell, 17.46 Å³ per atom, 4.60 g/cm³", "Neighbours: Zr has 12 Al (9 at 3.09 and 3 at 3.12 Å) and 4 Zr (1 at 3.23 and 3 at 3.24 Å). Al1 has 6 Al at 2.68 Å and 6 Zr at 3.09 Å [icosahedron]. Al2 has 6 Al (2 at 2.57, 2 at 2.68 and 2 at 2.70 Å) and 6 Zr (4 at 3.09 and 2 at 3.12 Å) [icosahedron].", "Formation energy: −0.547 eV per atom, from hcp Zr (space group P6_3/mmc) and fcc Al (space group Fm-3m).", "Magnetism: no moments. No lower state came from starting with parallel spins.", "Band gap (vdW-DF-cx): none, so it is a metal. The density of states at the Fermi level, averaged over about 0.1 eV, is 0.34 per eV per atom."]}, "run_times": {"this_calculation": ["VASP, vdW-DF-cx single point, 4 runs (12 atoms): from 42 s (48 k-points, spin-polarised, light settings) to 91 s (320 k-points) on 16 vCPUs (AMD EPYC), summing to 4.3 min.", "The learned potential PET-OMat, finite-difference Hessian to precondition DFT's relaxation, 2 runs (12 atoms): 10 s each on 4 vCPUs (AMD EPYC).", "VASP, vdW-DF-cx relaxation, 2 runs (12 atoms, 3 steps): 2.0 min (144 k-points) and 3.0 min (320 k-points) on 16 vCPUs (Intel Xeon).", "VASP, vdW-DF-cx single point with band energies (12 atoms, 320 k-points, bands at 64 k-points): 3.1 min on 16 vCPUs (AMD EPYC).", "Together these used 3.3 vCPU-hours."]}}